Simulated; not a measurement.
{"material": "amorphous LaAlO₃", "defect": "V in place of Al", "method": "These results are calculated by density functional theory, in the hybrid HSE06 unless a key names another functional. The film is modelled by 6 periodic cells, with no surface, which were chosen from 8 for a low energy and a wide gap. First the learned potential PET-MAD-S 1.6 quenched them from the melt at about 60 K/ps, with springs to keep hot anions from pairing. r²SCAN then aged each by keeping whichever of over 100 local disturbances lowered it, and r²SCAN+rVV10 relaxed it to zero stress. Plain r²SCAN then relaxed its atoms once more. Each site is a random Al atom of a cell. The film only relaxes about the defect, and isn't melted or annealed with it, so an impurity that was there during growth may be bonded otherwise. Our plane-wave PAW DFT code relaxed each charge at fixed volume and spin, first in r²SCAN (500 eV) from distorted starts and from the neighbouring charges' structures, and then in HSE06 (450 eV) from the best of those, at the k-point (¼, ¼, ¼), with Γ too for the band edges. Spin–orbit coupling and zero-point motion are left out. Charged cells have Kumagai and Oba's correction, and vertical levels that of Gake et al., both in our own code, with the film's dielectric constants from perturbation theory in r²SCAN, at Γ in one to three of its cells.", "known_error": "In our tests, mostly on vacancies, H and main-group guests in oxides and nitrides, a site's thermodynamic level in HSE06 moved by 0.05 eV in VASP at the same structures (root mean square), by 0.2 in a cell four times as large, and by 0.2 with 60% more starts, which moved a mean of six sites by 0.1. Most hardly moved, and a few by 1 eV or more. Those starts moved HSE06's vertical levels by 0.4 eV, and formation energies in both HSE06 and r²SCAN by 0.2, apart from two sites in Si₃N₄. Where we compared them, HSE06's gaps of such cells lay from about 1.5 eV under measured ones (SiO₂ and AlN) to about 1 over (Nb₂O₅), so whether a level near an edge is in a real film's gap isn't settled.", "check_against_measurements": "In HSE06, eleven vertical levels in amorphous oxides were 0.9 eV from measured absorption, photoemission and detrapping energies (root mean square), which misses our bar of 0.6, though an absorption also has the attraction that these leave out. The error in a change was 1.2 eV, against 2.1 for predicting none. HSE06's thermodynamic levels in two silicate glasses failed against redox potentials in melts: under 80% of pairs were in order, and changes were worse than predicting none. A melt compensates each charge and these cells don't, and the errors follow the defect's charge, by about 1 eV for each unit.", "definitions": "A level is the Fermi level at which two relaxed charges are equal in energy, whatever barrier lies between them. A vertical level keeps the atoms of its first charge, and has no attraction between electron and hole. Each method's edges are its own highest filled and lowest empty levels of the same cell with nothing added. They can be tail states, and they and the film's own traps can lie on the miscoordinated atoms that a fast quench leaves. U is the level at which a charge gains an electron less that at which it loses one. It is given only at sites where every carrier is on or beside the defect, and the spin on the V changes in both steps with no bond between anions made or broken, so its mean needn't be the difference of the mean levels. A carrier counts as spread if under about half of it lies in a sphere of 15 atoms' volume. So small a cell can't hold a shallow, hydrogen-like state. A state with no unpaired electron is spin-restricted. Each method has its own state of each charge, which is the lowest that it found, except that one with a spread carrier has to be 0.7 eV lower to count, and one with a carrier trapped elsewhere 0.5 eV. Charges that weren't tried can be lower, as the film itself can trap further carriers. A bond is any contact within 0.45 Å of the covalent radii's sum that no third atom bridges at over 80°. Formation energies have the Fermi level at the method's own valence edge, and exchange atoms with bcc V and fcc Al. They leave out what the glass itself gained, where undoing the defect shows a gain. If the V held all the change, its formal valence would be the charge plus 3.", "charges_tried": ["+2", "+1", "0", "−1"], "sites": 6, "levels": [{"charges": "+2/+1", "above_valence_edge_in_hse06_ev": {"mean": 1.74, "standard_deviation": 0.35, "sites": 6}, "below_conduction_edge_in_hse06_ev": {"mean": 3.52, "standard_deviation": 0.33, "sites": 6}, "above_valence_edge_by_site_in_hse06_ev": [1.62, 2.23, 1.45, 1.99, 1.86, 1.31], "above_valence_edge_in_r2scan_ev": {"mean": 1.41, "standard_deviation": 0.29, "sites": 6}}, {"charges": "+1/0", "above_valence_edge_in_hse06_ev": {"mean": 2.88, "standard_deviation": 0.36, "sites": 6}, "below_conduction_edge_in_hse06_ev": {"mean": 2.39, "standard_deviation": 0.37, "sites": 6}, "above_valence_edge_by_site_in_hse06_ev": [2.78, 3.32, 2.27, 3.02, 2.82, 3.08], "above_valence_edge_in_r2scan_ev": {"mean": 2.39, "standard_deviation": 0.34, "sites": 6}}, {"charges": "0/−1", "above_valence_edge_in_hse06_ev": {"mean": 4.43, "standard_deviation": 0.13, "sites": 6}, "below_conduction_edge_in_hse06_ev": {"mean": 0.84, "standard_deviation": 0.19, "sites": 6}, "above_valence_edge_by_site_in_hse06_ev": [4.48, 4.36, 4.24, 4.41, 4.45, 4.63], "above_valence_edge_in_r2scan_ev": {"mean": 3.66, "standard_deviation": 0.11, "sites": 6}}], "vertical_levels": [{"from_charge": "+2", "to_charge": "+1", "above_valence_edge_in_hse06_ev": {"mean": 3.2, "standard_deviation": 0.47, "sites": 6}, "below_conduction_edge_in_hse06_ev": {"mean": 2.07, "standard_deviation": 0.44, "sites": 6}, "above_valence_edge_by_site_in_hse06_ev": [3.05, 3.77, 2.87, 3.69, 3.27, 2.55]}, {"from_charge": "+1", "to_charge": "+2", "above_valence_edge_in_hse06_ev": {"mean": 0.33, "standard_deviation": 0.33, "sites": 6}, "below_conduction_edge_in_hse06_ev": {"mean": 4.94, "standard_deviation": 0.34, "sites": 6}, "above_valence_edge_by_site_in_hse06_ev": [0.35, 0.69, -0.24, 0.53, 0.49, 0.16], "notes_on_hse06": ["At 1 of the 6 sites it lies within the valence band."]}, {"from_charge": "+1", "to_charge": "0", "above_valence_edge_in_hse06_ev": {"mean": 4.36, "standard_deviation": 0.36, "sites": 6}, "below_conduction_edge_in_hse06_ev": {"mean": 0.91, "standard_deviation": 0.37, "sites": 6}, "above_valence_edge_by_site_in_hse06_ev": [4.33, 4.76, 3.73, 4.6, 4.23, 4.5]}, {"from_charge": "0", "to_charge": "+1", "above_valence_edge_in_hse06_ev": {"mean": 1.48, "standard_deviation": 0.35, "sites": 6}, "below_conduction_edge_in_hse06_ev": {"mean": 3.79, "standard_deviation": 0.37, "sites": 6}, "above_valence_edge_by_site_in_hse06_ev": [1.35, 1.88, 0.88, 1.62, 1.42, 1.73]}, {"from_charge": "0", "to_charge": "−1", "above_valence_edge_in_hse06_ev": {"mean": 5.85, "standard_deviation": 0.13, "sites": 3}, "below_conduction_edge_in_hse06_ev": {"mean": -0.52, "standard_deviation": 0.1, "sites": 3}, "above_valence_edge_by_site_in_hse06_ev": [null, 5.83, 5.74, 5.99, null, null], "notes_on_hse06": ["At 3 of the 6 sites there is no value, as a carrier lay away from the defect, the orbital nearest the gap wasn't the defect's, the changed state wasn't found on it, or a calculation failed. The mean leaves such sites out.", "At 3 of the 6 sites it lies within the conduction band."]}, {"from_charge": "−1", "to_charge": "0", "above_valence_edge_in_hse06_ev": {"mean": 2.75, "standard_deviation": 0.3, "sites": 6}, "below_conduction_edge_in_hse06_ev": {"mean": 2.51, "standard_deviation": 0.34, "sites": 6}, "above_valence_edge_by_site_in_hse06_ev": [2.76, 2.9, 2.19, 2.77, 2.81, 3.09]}], "u_by_charge_in_hse06_ev": {"+1": {"mean": 1.14, "standard_deviation": 0.33, "sites": 6}, "0": {"mean": 1.55, "standard_deviation": 0.31, "sites": 6}}, "states_in_hse06": [{"charge": "+2", "sites_where_it_is_the_lowest_of_the_charges_tried_somewhere_in_the_gap": 6, "sites_by_unpaired_electrons": {"0": 6}, "bonds_of_the_added_V": {"O": {"mean_number": 4.2, "mean_length_angstrom": 1.72}}, "formation_energy_in_r2scan_ev": {"mean": -1.62, "standard_deviation": 0.68, "sites": 6}}, {"charge": "+1", "sites_by_where_its_carriers_lie": {"on or beside the defect": 6}, "sites_where_it_is_the_lowest_of_the_charges_tried_somewhere_in_the_gap": 6, "sites_by_unpaired_electrons": {"1": 6}, "sites_by_element_with_most_spin": {"V": 6}, "spin_on_the_added_V_where_the_state_has_unpaired_electrons": {"mean": 0.94, "standard_deviation": 0.01, "sites": 6}, "bonds_of_the_added_V": {"O": {"mean_number": 4.5, "mean_length_angstrom": 1.85}}, "formation_energy_in_r2scan_ev": {"mean": -0.22, "standard_deviation": 0.45, "sites": 6}}, {"charge": "0", "sites_by_where_its_carriers_lie": {"on or beside the defect": 6}, "sites_where_it_is_the_lowest_of_the_charges_tried_somewhere_in_the_gap": 6, "sites_by_unpaired_electrons": {"2": 6}, "sites_by_element_with_most_spin": {"V": 6}, "spin_on_the_added_V_where_the_state_has_unpaired_electrons": {"mean": 1.81, "standard_deviation": 0.02, "sites": 6}, "bonds_of_the_added_V": {"O": {"mean_number": 4.7, "mean_length_angstrom": 1.97}}, "formation_energy_in_r2scan_ev": {"mean": 2.18, "standard_deviation": 0.16, "sites": 6}}, {"charge": "−1", "sites_by_where_its_carriers_lie": {"on or beside the defect": 6}, "sites_where_it_is_the_lowest_of_the_charges_tried_somewhere_in_the_gap": 6, "sites_by_unpaired_electrons": {"3": 6}, "sites_by_element_with_most_spin": {"V": 6}, "spin_on_the_added_V_where_the_state_has_unpaired_electrons": {"mean": 2.61, "standard_deviation": 0.04, "sites": 6}, "bonds_of_the_added_V": {"O": {"mean_number": 4.7, "mean_length_angstrom": 2.08}}, "formation_energy_in_r2scan_ev": {"mean": 5.84, "standard_deviation": 0.22, "sites": 6}}], "film": {"cells": 6, "atoms_in_a_cell": {"Al": 21, "La": 21, "O": 63}, "atoms_of_all_its_cells_by_number_of_bonds_in_r2scan": {"Al": {"4": 109, "5": 17}, "La": {"5": 3, "6": 33, "7": 62, "8": 23, "9": 5}, "O": {"3": 127, "4": 239, "5": 12}}, "density_in_r2scan_rvv10_g_per_cm3": 4.96, "static_dielectric_constant_in_r2scan": 16.1, "electronic_dielectric_constant_in_r2scan": 3.51, "gap_in_hse06_ev": 5.27, "gap_in_r2scan_ev": 4.18, "cells_found_to_trap_one_hole_stably_with_nothing_added_in_hse06": "6 of 6", "level_of_that_hole_above_valence_edge_in_hse06_ev": {"mean": 0.91, "standard_deviation": 0.12, "sites": 6}, "cells_found_to_trap_one_electron_stably_with_nothing_added_in_hse06": "6 of 6", "level_of_that_electron_above_valence_edge_in_hse06_ev": {"mean": 4.81, "standard_deviation": 0.15, "sites": 6}}, "run_times": ["a batch of r²SCAN relaxations in our DFT code, 101 runs (105 atoms): 17 to 1,605 s each on 16 vCPUs (AMD EPYC).", "a batch of r²SCAN single points in our DFT code, 6 runs (105 atoms): 11 to 14 s each on 16 vCPUs (AMD EPYC).", "a batch of HSE06 relaxations in our DFT code, 40 runs (105 atoms): 70 to 1,832 s each on 16 vCPUs (AMD EPYC).", "a batch of HSE06 single points in our DFT code, 12 runs (105 atoms): 31 to 1,909 s each on 16 vCPUs (AMD EPYC)."]}